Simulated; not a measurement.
{"formula": "PbF2", "space_group": "Fm-3m", "property": "the optical frequencies, with the atoms that move in each", "method": {"name": "lattice dynamics at Γ, starting from the crystal as relaxed in rev-vdW-DF2", "program": "VASP 6.6.1", "run_in": "rev-vdW-DF2", "as_run": ["VASP calculated the vibrations at Γ from displacements in rev-vdW-DF2, for the relaxed crystal."], "in_general": "The harmonic frequencies at the zone centre of the primitive cell are calculated in the ground state's own method and magnetic order, for a metal or an insulator. They leave out the longitudinal shift, anharmonicity and the rest of the zone, so they can't show that a crystal is stable. Against 15 or more crystals' measurements, r²SCAN's and HSE06's highest frequency was typically 2 or 3% off, more if soft. Our DFT code gives the force constants, or VASP the forces on displaced atoms, from which our own scripts take them. The scripts impose the crystal's symmetry and the acoustic sum rule, and find the modes."}, "notes": ["VASP calculated the vibrations at Γ from displacements in rev-vdW-DF2, for the relaxed crystal."], "structure": {"cell": {"a": 5.951}, "sites": [["Pb", "4a", 0, 0, 0], ["F", "8c", 0.25, 0.25, 0.25]], "relaxed_in": "rev-vdW-DF2", "starting_structure": "a measured one from the Crystallography Open Database"}, "values": {"lowest_optical_vibration_at_Γ_in_cm⁻¹": 111, "highest_vibration_at_Γ_without_the_longitudinal_shift_in_cm⁻¹": 247}, "notes_on_the_results": {"notes": ["Optical vibrations at Γ in cm⁻¹, each with the element that has the largest share of its kinetic energy: 111 (×3, 85% F), 247 (×3, 100% F). In a polar crystal these are the transverse frequencies.", "Each element's frequency in cm⁻¹, if one of its atoms moved in every primitive cell, all in step, with the other atoms held, as a root mean square over sites and directions: Pb 44 and F 189. The root mean square of all the frequencies at Γ, with the three acoustic ones as zero, is 156 cm⁻¹."]}, "run_times": {"this_calculation": ["VASP, rev-vdW-DF2 forces in one displaced cell for Γ phonons, 2 runs (3 atoms, 6×6×6 k-mesh): 23 to 28 s each on 16 vCPUs (Intel Xeon)."]}}